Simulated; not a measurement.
{"formula": "Sr3Se2S", "space_group": "Immm", "property": "surface energy and band edges", "of": {"face": "(0 1 0)", "termination": "Sr3Se2S, with Sr3Se2S at 3.09 Å beneath it as cut"}, "method": {"name": "r²SCAN+rVV10 on a slab, with HSE06 for the band edges that are marked so", "program": "dft", "known_error": "In our tests on ten faces, ionisation energies were on average 0.4 eV off in HSE06 and 0.8 in r²SCAN, and up to 1.1 and 1.7 too low (MgO), and seven faces' affinities 0.3 and 0.4 eV off on average, and up to 0.9 and 1.2; the surface energy is untested."}, "notes": ["The cut breaks 7.0 Sr–Se (3.09 Å) and 3.5 Sr–S (3.09 Å) bonds per nm², for the two new faces together.", "The slab is bare and stoichiometric. A learned potential (PET-OMat) chose its cut and starting positions, from which r²SCAN+rVV10 relaxed it, with its middle held. A reconstruction may have been missed.", "The remaining notes are on the crystal's structure and ground state.", "The gap in r²SCAN+rVV10 is typically 20 to 30% too narrow, by our tests."], "values": {"surface_energy_J_per_m2": 0.53, "ionisation_energy_eV": 4.77, "electron_affinity_eV": 2.15, "ionisation_energy_hse06_eV": 5.05, "electron_affinity_hse06_eV": 1.92, "gap_at_face_eV": 2.63, "tensile_surface_stress_averaged_over_directions_N_per_m": 0.8, "outer_atoms_move_out_from_slab_middle_A": {"Sr": -0.07, "Se": 0.05, "S": -0.07}}, "structure": {"cell": {"a": 4.357, "b": 6.173, "c": 13.086}, "sites": [["Sr", "2a", 0, 0, 0], ["Sr", "4i", 0, 0, 0.3389], ["Se", "4j", 0.5, 0, 0.1677], ["S", "2d", 0.5, 0, 0.5]], "relaxed_in": "r²SCAN+rVV10", "starting_structure": "a calculated one from the Alexandria database", "slab": {"atoms": 42, "thickness_A": 21.6, "surface_cell": {"a": 4.36, "b": 13.09, "gamma": 90.0}}}, "ground_state": {"method": "r²SCAN+rVV10", "program": "dft", "energy_above_hull_meV_per_atom": 7, "magnetic_order": "none"}, "run_times": {"this_property": ["The learned potential PET-OMat, first guess at the structure, which DFT may not use (6 atoms): 8 s on 4 vCPUs (AMD EPYC).", "The learned potential PET-OMat, screening and relaxations of candidate slabs, 3 runs (at most 128 atoms): from 18 s (1 face) to 86 s (14 faces) on 16 vCPUs (Intel Xeon), summing to 2.1 min.", "r²SCAN+rVV10 relaxation in a fixed cell, 7 runs (cell with vacuum): from 14 s (18 atoms, 12 k-points, 4 steps) to 51 s (42 atoms, 9 k-points, 4 steps) on 16 vCPUs (Intel Xeon), summing to 4.3 min.", "r²SCAN+rVV10 relaxation in a fixed cell (12 atoms, 12 k-points, cell with vacuum, 5 steps): 22 s on 4 vCPUs (Intel Xeon).", "r²SCAN+rVV10 single point, 5 runs (cell with vacuum): from 17 s (30 atoms, 16 k-points) to 50 s (42 atoms, 16 k-points) on 16 vCPUs (Intel Xeon), summing to 3.0 min.", "r²SCAN+rVV10 single point, 11 runs: from 10 s (6 atoms, 80 k-points) to 70 s (24 atoms, 12 k-points, cell with vacuum) on 4 vCPUs (Intel Xeon), summing to 4.7 min.", "r²SCAN+rVV10 single point with band energies, 4 runs (cell with vacuum): from 24 s (18 atoms, 20 k-points, bands at 26 k-points) to 2.1 min (42 atoms, 16 k-points, bands at 15 k-points) on 16 vCPUs (Intel Xeon), summing to 4.2 min.", "r²SCAN+rVV10 single point with band energies (6 atoms, 48 k-points, bands at 1 k-point): 6 s on 4 vCPUs (Intel Xeon).", "HSE06 single point with band energies (6 atoms, 48 k-points, bands at 2 k-points): 21 s on 16 vCPUs (Intel Xeon).", "HSE06 single point, 4 runs (cell with vacuum): from 19 s (12 atoms, 6 k-points) to 73 s (24 atoms, 4 k-points) on 16 vCPUs (Intel Xeon), summing to 2.7 min.", "Together these used 4.8 vCPU-hours.", "These runs were for 4 cuts of its faces together."]}}